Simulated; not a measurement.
{"guest": "Ga", "face": "IrSi(011)", "about": "Ga in place of Si, from the face inwards. That bears on whether it gathers at the face of a growing film of IrSi, or is buried in it. The face was cut from the crystal with a = 5.56, b = 3.29, c = 6.27 Å, with Si outermost.", "method": "Plane-wave PAW DFT in VASP 6.6.1, with its usual datasets at 450 eV. rev-vdW-DF2 made the structures, from the proposals of the learned potential PET-MAD. RPBE, BEEF-vdW and r²SCAN+rVV10 are single points on those, with all lengths scaled to each one's own lattice. The face is an ideal one, in a small cell with no other defect, and energies are electronic unless they say otherwise. The slab is Ir32Si32, 10.3 Å thick with its lowest 20 atoms held, in a cell of 0.79 nm² by 24.1 Å. Its k-mesh is 3×3 for structures and 4×4 shifted for energies, which are extrapolated from a Gaussian smearing of 0.2 eV, and have a dipole correction. The slab's runs have no spin, and each state was tested for a magnet from one start in rev-vdW-DF2. Against rev-vdW-DF2's, lengths are +0.6% in RPBE, +0.3% in BEEF-vdW, -0.5% in r²SCAN+rVV10. The guest is counted from GaH3 less 3/2 H2, in the gas, and the atom that it replaces from solid Si, which needn't be in equilibrium with this compound.", "search": "One Si atom was replaced in each of 4 of its planes. At each site, PET-MAD relaxed 32 starts up to 1.5 Å off the site, and DFT the lowest one or two that stayed within 2.4 Å of it and left the other atoms on theirs. Any structure in which whole planes of the film had slid was set aside, even if lower, since these values are for the unfaulted film. The guest may be lower between the atoms, on top of the face, or where a neighbour has filled the site, none of which is sought here, and nor is any barrier.", "known_errors": ["Our check against measurements, mostly quoted ones, had only lone atoms in pure metals, with no halogen and only two on a lattice site. It added the interstitials' zero-point energies. For the deepest H's energy against the enthalpy of solution in the bulk, in 14 cases (H), rev-vdW-DF2 was off by a mean 0.11 eV (24% of their mean size), and by 21% in the changes between them, which met our mark. The first figure is 42% in RPBE, 52% in BEEF-vdW and 23% in r²SCAN+rVV10. For the face's state against the deepest, beside the enthalpy of segregation, in 15 cases (C, S, Si and H), rev-vdW-DF2 was off by a mean 0.29 eV (23% of their mean size), and by 56% in the changes between them, which missed our mark. The first figure is 25% in RPBE, 25% in BEEF-vdW and 30% in r²SCAN+rVV10. Those on a lattice site were off by 0.70 eV (50%) and 0.75 eV (79%), against measurements that we had marked beforehand as weak.", "In random samples, the differences between a case's states and tops moved by a mean 0.01 eV (1% of their mean size) and at most 0.10 eV, in 174 cases, with two more k-points each way in rev-vdW-DF2. Lone atoms' formation energies then moved by a mean 0.01 eV (1% of their mean size) and at most 0.14 eV, in 171 cases. The Bader charges' grid wasn't tested.", "Our DFT code, a second code with its own datasets, differed on the energies between states and tops by a mean 0.02 eV (1% of their mean size) and at most 0.14 eV, in 122 cases, and in r²SCAN+rVV10 by a mean 0.02 eV (1% of their mean size) and at most 0.15 eV, in 122 cases. It didn't repeat the formation energies.", "On lattice sites, a larger slab moved those differences in rev-vdW-DF2 by a mean 0.11 eV (13% of their mean size) and at most 0.53 eV, in 18 cases, and the formation energies by a mean 0.09 eV (5% of their mean size) and at most 0.59 eV, in 20 cases.", "Between the atoms, a larger slab moved those differences in rev-vdW-DF2 by a mean 0.08 eV (4% of their mean size) and at most 0.37 eV, in 9 cases, and the formation energies by a mean 0.05 eV (4% of their mean size) and at most 0.20 eV, in 9 cases.", "With three times the starts, on the same potential, 1 of 119 states and 1 of 15 tops were new or over 0.05 eV lower."], "sites": [{"site_under_the_outermost_atoms_Å": 0.0, "the_guest_lies": "in the site", "formation_energy_eV": {"rev-vdW-DF2": -1.25, "RPBE": -0.86, "BEEF-vdW": -1.16, "r²SCAN+rVV10": -1.27, "range": "0.41 eV, 36% of their mean size", "signs": "agree"}, "energy_over_that_at_4.5_Å_eV": {"rev-vdW-DF2": -0.64, "RPBE": -0.65, "BEEF-vdW": -0.77, "r²SCAN+rVV10": -0.67, "range": "0.13 eV, 19% of their mean size", "signs": "agree"}, "in_rev-vdW-DF2": {"move_off_the_site_Å": 0.2, "height_over_the_clean_face's_outermost_atoms_Å": 0.18, "nearest_neighbours_Å": {"Ir": [2.51, 2.52, 2.55, 2.55], "Si": [2.66]}, "bader_charge_e": 0.53, "largest_move_of_a_film_atom_Å": 0.17, "it_and_its_neighbours_Å": "Ga 0.00 0.00 0.18; Ir -2.33 0.43 -0.63; Ir 2.33 0.47 -0.67; Ir -0.19 2.29 -0.93; Ir 1.04 -2.04 -0.96; Si -1.31 -1.60 -1.49"}}, {"site_under_the_outermost_atoms_Å": 1.5, "the_guest_lies": "in the site", "formation_energy_eV": {"rev-vdW-DF2": -0.59, "RPBE": -0.19, "BEEF-vdW": -0.42, "r²SCAN+rVV10": -0.61, "range": "0.42 eV, 93% of their mean size", "signs": "agree"}, "energy_over_that_at_4.5_Å_eV": {"rev-vdW-DF2": 0.02, "RPBE": 0.02, "BEEF-vdW": -0.02, "r²SCAN+rVV10": 0.0, "range": "0.04 eV, of values near zero", "signs": "too near zero to tell"}, "in_rev-vdW-DF2": {"move_off_the_site_Å": 0.12, "height_over_the_clean_face's_outermost_atoms_Å": -1.6, "nearest_neighbours_Å": {"Ir": [2.51, 2.53, 2.54, 2.54, 2.56, 2.61], "Si": [2.61, 2.9]}, "bader_charge_e": 0.61, "largest_move_of_a_film_atom_Å": 0.16, "it_and_its_neighbours_Å": "Ga 0.00 0.00 -1.60; Ir -0.12 2.37 -0.80; Ir 2.24 0.36 -0.49; Ir 0.91 -2.20 -0.73; Ir -0.48 -1.07 -3.86; Ir -2.29 0.47 -0.56; Si -1.29 -1.62 -0.01; Ir 0.86 1.47 -3.59; Si -2.63 -0.60 -2.66"}}, {"site_under_the_outermost_atoms_Å": 2.7, "the_guest_lies": "in the site", "formation_energy_eV": {"rev-vdW-DF2": -0.69, "RPBE": -0.33, "BEEF-vdW": -0.55, "r²SCAN+rVV10": -0.75, "range": "0.42 eV, 72% of their mean size", "signs": "agree"}, "energy_over_that_at_4.5_Å_eV": {"rev-vdW-DF2": -0.08, "RPBE": -0.11, "BEEF-vdW": -0.16, "r²SCAN+rVV10": -0.14, "range": "0.08 eV, 65% of their mean size", "signs": "agree"}, "in_rev-vdW-DF2": {"move_off_the_site_Å": 0.12, "height_over_the_clean_face's_outermost_atoms_Å": -2.59, "nearest_neighbours_Å": {"Ir": [2.49, 2.54, 2.54, 2.6, 2.6, 2.62], "Si": [2.79, 2.91]}, "bader_charge_e": 0.72, "largest_move_of_a_film_atom_Å": 0.21, "it_and_its_neighbours_Å": "Ga 0.00 0.00 -2.59; Ir 0.47 1.07 -0.39; Ir 0.17 -2.37 -3.49; Ir -0.94 2.13 -3.61; Ir -0.84 -1.47 -0.62; Ir 2.30 -0.47 -3.71; Ir -2.27 -0.42 -3.83; Si 1.29 1.61 -4.46; Si 2.63 0.62 -1.52"}}, {"site_under_the_outermost_atoms_Å": 4.5, "the_guest_lies": "in the site", "formation_energy_eV": {"rev-vdW-DF2": -0.61, "RPBE": -0.22, "BEEF-vdW": -0.4, "r²SCAN+rVV10": -0.61, "range": "0.39 eV, 85% of their mean size", "signs": "agree"}, "in_rev-vdW-DF2": {"move_off_the_site_Å": 0.16, "height_over_the_clean_face's_outermost_atoms_Å": -4.48, "nearest_neighbours_Å": {"Ir": [2.51, 2.52, 2.52, 2.56, 2.61, 2.62], "Si": [2.77, 2.8]}, "bader_charge_e": 0.64, "largest_move_of_a_film_atom_Å": 0.27, "it_and_its_neighbours_Å": "Ga 0.00 0.00 -4.48; Ir -0.36 -1.13 -6.69; Ir 0.97 -2.15 -3.60; Ir -0.15 2.35 -3.60; Ir -2.28 0.45 -3.41; Ir 0.96 1.42 -6.45; Ir 2.34 0.37 -3.37; Si -1.25 -1.64 -2.64; Si -2.51 -0.65 -5.54"}}], "run_times": ["rev-vdW-DF2 single points on a crystal at several volumes in VASP, 2 runs (2 to 8 atoms): 395 to 931 s each on 16 vCPUs (AMD EPYC).", "RPBE single points on a crystal at several volumes in VASP, 2 runs (2 to 8 atoms): 23 to 225 s each on 16 vCPUs (AMD EPYC).", "BEEF-vdW single points on a crystal at several volumes in VASP, 2 runs (2 to 8 atoms): 395 to 875 s each on 16 vCPUs (AMD EPYC).", "r²SCAN+rVV10 single points on a crystal at several volumes in VASP, 2 runs (2 to 8 atoms): 367 to 589 s each on 16 vCPUs (AMD EPYC).", "a search with the learned potential PET-MAD, 5 runs (64 atoms): 39 to 78 s each on 16 vCPUs (AMD EPYC, Intel Xeon).", "rev-vdW-DF2 relaxation of a slab in VASP, with the learned potential PET-MAD choosing the steps, 6 runs (64 atoms): 986 to 1,583 s each on 16 vCPUs (AMD EPYC, Intel Xeon).", "rev-vdW-DF2 single point on a slab in VASP, with Bader's charges by critic2, 5 runs (64 atoms): 319 to 665 s each on 16 vCPUs (AMD EPYC).", "RPBE, BEEF-vdW and r²SCAN+rVV10 single points on a slab in VASP, 5 runs (64 atoms): 2,124 to 3,945 s each on 16 vCPUs (AMD EPYC, Intel Xeon).", "rev-vdW-DF2 test for spin in VASP, 5 runs (64 atoms): 1,190 to 1,249 s each on 16 vCPUs (AMD EPYC, Intel Xeon).", "rev-vdW-DF2 relaxation of a molecule, and its single points in four functionals, in VASP, 2 runs (2 to 4 atoms): 132 to 321 s each on 16 vCPUs (AMD EPYC)."]}